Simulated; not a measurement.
{"formula": "La3CuSiSe7", "space_group": "P6_3", "property": "infrared spectrum", "method": {"name": "r²SCAN+rVV10, from the harmonic vibrations at Γ and the Born charges, with the response to a field in r²SCAN", "program": "dft", "known_error": "In our tests of r²SCAN on 200 measured infrared and Raman lines of 41 crystals, half of the frequencies were within 1.6% and nine in ten within 7%, soft ones worst, but no intensity was compared with a measurement."}, "notes": ["By symmetry, the optical modes are 12E2, seen in Raman spectra alone; 11A + 11E1, seen in both Raman and infrared spectra; and 12B, seen in neither.", "Only a few kinds of bond are examined in naming a mode's motion, so it may also stretch others.", "The lines are at their harmonic, transverse frequencies. Stability away from Γ wasn't calculated. Intensities are areas, averaged over directions and for a mole of the formula as it's written. A relative one has the largest as 100, and is null where symmetry forbids the line. Brackets give the direction of the field that is absorbed. Only the main shares of the kinetic energy are given.", "The remaining notes are on the crystal's structure and ground state.", "r²SCAN+rVV10 puts Cu's and Ag's filled d levels too high, so such a compound's gap is typically 0.6 to 1.1 eV too narrow, and can close."], "structure": {"cell": {"a": 10.713, "c": 6.099}, "sites": [["La", "6c", 0.1281, 0.3565, 0], ["Cu", "2a", 0, 0, 0.4748], ["Si", "2b", "1/3", "2/3", 0.5874], ["Se", "2b", "1/3", "2/3", 0.2191], ["Se", "6c", 0.0899, 0.2516, 0.4855], ["Se", "6c", 0.1079, 0.5837, 0.7292]], "relaxed_in": "r²SCAN+rVV10", "starting_structure": "a calculated one from the Materials Project"}, "values": {"infrared_active_lines": 22, "strongest_line_cm-1": 171, "its_intensity_km_per_mol": 948, "total_intensity_km_per_mol": 3306, "highest_polar_longitudinal_frequency_cm-1": 448, "lines": [{"frequency_cm-1": 45, "symmetry": "A (∥ c)", "relative_intensity": 1, "raman_active": true, "kinetic_energy": "La 65%, Se 33%"}, {"frequency_cm-1": 64, "symmetry": "B", "relative_intensity": null, "raman_active": false, "kinetic_energy": "Cu 95%"}, {"frequency_cm-1": 66, "symmetry": "E2", "relative_intensity": null, "raman_active": true, "kinetic_energy": "Se 53%, La 42%"}, {"frequency_cm-1": 67, "symmetry": "A (∥ c)", "relative_intensity": 2, "raman_active": true, "kinetic_energy": "Cu 63%, Se 29%"}, {"frequency_cm-1": 67, "symmetry": "E1 (⊥ c)", "relative_intensity": 0, "raman_active": true, "kinetic_energy": "La 66%, Se 33%"}, {"frequency_cm-1": 74, "symmetry": "B", "relative_intensity": null, "raman_active": false, "kinetic_energy": "Se 47%, La 45%"}, {"frequency_cm-1": 75, "symmetry": "E2", "relative_intensity": null, "raman_active": true, "kinetic_energy": "La 58%, Se 32%"}, {"frequency_cm-1": 82, "symmetry": "B", "relative_intensity": null, "raman_active": false, "kinetic_energy": "La 67%, Se 32%"}, {"frequency_cm-1": 86, "symmetry": "E2", "relative_intensity": null, "raman_active": true, "kinetic_energy": "Se 50%, La 26%, Cu 24%"}, {"frequency_cm-1": 87, "symmetry": "E1 (⊥ c)", "relative_intensity": 1, "raman_active": true, "kinetic_energy": "Se 72%, Cu 16%"}, {"frequency_cm-1": 94, "symmetry": "E1 (⊥ c)", "relative_intensity": 2, "raman_active": true, "kinetic_energy": "Se 55%, La 35%"}, {"frequency_cm-1": 95, "symmetry": "A (∥ c)", "relative_intensity": 2, "raman_active": true, "kinetic_energy": "Se 61%, Cu 19%, La 17%"}, {"frequency_cm-1": 96, "symmetry": "E2", "relative_intensity": null, "raman_active": true, "kinetic_energy": "Se 57%, La 41%"}, {"frequency_cm-1": 100, "symmetry": "E1 (⊥ c)", "relative_intensity": 27, "raman_active": true, "kinetic_energy": "Se 64%, La 25%"}, {"frequency_cm-1": 106, "symmetry": "E2", "relative_intensity": null, "raman_active": true, "kinetic_energy": "Se 61%, La 28%"}, {"frequency_cm-1": 113, "symmetry": "B", "relative_intensity": null, "raman_active": false, "kinetic_energy": "La 60%, Se 40%"}, {"frequency_cm-1": 117, "symmetry": "E2", "relative_intensity": null, "raman_active": true, "kinetic_energy": "Se 57%, La 40%"}, {"frequency_cm-1": 119, "symmetry": "E1 (⊥ c)", "relative_intensity": 13, "raman_active": true, "kinetic_energy": "Se 61%, La 36%"}, {"frequency_cm-1": 124, "symmetry": "B", "relative_intensity": null, "raman_active": false, "kinetic_energy": "La 50%, Se 49%"}, {"frequency_cm-1": 126, "symmetry": "A (∥ c)", "relative_intensity": 54, "raman_active": true, "kinetic_energy": "Se 50%, La 40%"}, {"frequency_cm-1": 130, "symmetry": "E1 (⊥ c)", "relative_intensity": 2, "raman_active": true, "kinetic_energy": "Se 58%, La 41%"}, {"frequency_cm-1": 131, "symmetry": "E2", "relative_intensity": null, "raman_active": true, "kinetic_energy": "Se 90%"}, {"frequency_cm-1": 135, "symmetry": "B", "relative_intensity": null, "raman_active": false, "kinetic_energy": "Se 66%, La 30%"}, {"frequency_cm-1": 135, "symmetry": "A (∥ c)", "relative_intensity": 0, "raman_active": true, "kinetic_energy": "Se 77%, La 22%"}, {"frequency_cm-1": 139, "symmetry": "E1 (⊥ c)", "relative_intensity": 4, "raman_active": true, "kinetic_energy": "Se 78%, La 19%"}, {"frequency_cm-1": 142, "symmetry": "E2", "relative_intensity": null, "raman_active": true, "kinetic_energy": "Se 69%, La 29%"}, {"frequency_cm-1": 150, "symmetry": "B", "relative_intensity": null, "raman_active": false, "kinetic_energy": "Se 82%, La 16%"}, {"frequency_cm-1": 151, "symmetry": "A (∥ c)", "relative_intensity": 0, "raman_active": true, "kinetic_energy": "La 63%, Se 34%"}, {"frequency_cm-1": 161, "symmetry": "A (∥ c)", "relative_intensity": 0, "raman_active": true, "kinetic_energy": "Se 67%, La 33%"}, {"frequency_cm-1": 167, "symmetry": "E2", "relative_intensity": null, "raman_active": true, "kinetic_energy": "Se 90%"}, {"frequency_cm-1": 167, "symmetry": "B", "relative_intensity": null, "raman_active": false, "kinetic_energy": "Se 86%"}, {"frequency_cm-1": 171, "symmetry": "E1 (⊥ c)", "relative_intensity": 100, "raman_active": true, "kinetic_energy": "Se 75%, La 22%"}, {"frequency_cm-1": 171, "symmetry": "A (∥ c)", "relative_intensity": 3, "raman_active": true, "kinetic_energy": "Se 95%"}, {"frequency_cm-1": 173, "symmetry": "B", "relative_intensity": null, "raman_active": false, "kinetic_energy": "Se 95%"}, {"frequency_cm-1": 184, "symmetry": "E1 (⊥ c)", "relative_intensity": 16, "raman_active": true, "kinetic_energy": "Se 91%"}, {"frequency_cm-1": 185, "symmetry": "E2", "relative_intensity": null, "raman_active": true, "kinetic_energy": "Se 81%, La 17%"}, {"frequency_cm-1": 185, "symmetry": "B", "relative_intensity": null, "raman_active": false, "kinetic_energy": "Se 84%"}, {"frequency_cm-1": 185, "symmetry": "A (∥ c)", "relative_intensity": 6, "raman_active": true, "kinetic_energy": "Se 86%"}, {"frequency_cm-1": 223, "symmetry": "B", "relative_intensity": null, "raman_active": false, "kinetic_energy": "Se 99%"}, {"frequency_cm-1": 224, "symmetry": "A (∥ c)", "relative_intensity": 0, "raman_active": true, "kinetic_energy": "Se 99%"}, {"frequency_cm-1": 225, "symmetry": "E1 (⊥ c)", "relative_intensity": 1, "raman_active": true, "kinetic_energy": "Cu 54%, Se 45%", "motion": "stretches Cu–Se"}, {"frequency_cm-1": 226, "symmetry": "E2", "relative_intensity": null, "raman_active": true, "kinetic_energy": "Cu 55%, Se 44%", "motion": "stretches Cu–Se"}, {"frequency_cm-1": 396, "symmetry": "E1 (⊥ c)", "relative_intensity": 68, "raman_active": true, "kinetic_energy": "Si 83%, Se 17%", "motion": "stretches Si–Se"}, {"frequency_cm-1": 408, "symmetry": "E2", "relative_intensity": null, "raman_active": true, "kinetic_energy": "Si 82%, Se 18%", "motion": "stretches Si–Se"}, {"frequency_cm-1": 437, "symmetry": "A (∥ c)", "relative_intensity": 45, "raman_active": true, "kinetic_energy": "Si 83%, Se 17%", "motion": "stretches Si–Se"}, {"frequency_cm-1": 444, "symmetry": "B", "relative_intensity": null, "raman_active": false, "kinetic_energy": "Si 84%, Se 16%", "motion": "stretches Si–Se"}]}, "ground_state": {"method": "r²SCAN+rVV10", "program": "dft", "energy_above_hull_meV_per_atom": 0, "magnetic_order": "none"}, "notes_on_the_results": {"notes": ["The Born charges, as means over directions and each element's atoms, are 4.19 for La, 0.31 for Cu, 2.72 for Si and −2.23 for Se. A line's dipole needn't follow from the mean Born charges, since their principal values run from 3.32 to 5.22 for La and from −2.98 to −1.53 for Se."]}, "run_times": {"this_property": ["r²SCAN+rVV10 finite-difference Γ-point phonons with their ground state (24 atoms, 45 k-points): 12 min on 16 vCPUs (AMD EPYC).", "r²SCAN DFPT permittivity and Born charges with their ground state (24 atoms, 45 k-points, further k-points of its own for the field's response): 1.7 min on 16 vCPUs (AMD EPYC).", "Together these used 3.7 vCPU-hours."]}}